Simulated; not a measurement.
{"property": "XPS core-level shifts at a defect", "host": "4H-SiC", "formula": "SiC", "space_group": "P6_3mc", "defect": "As on a site of Si next to Cl on a site of C", "symbol": "As_Si–Cl_C(+2)", "charge": 2, "series": ["Core-level shifts of As in 4H-SiC", "Core-level shifts of Cl in 4H-SiC", "Core-level shifts of the host's atoms around a guest on a site of Si next to Cl on a site of C in 4H-SiC"], "method": "Every value is calculated by DFT, and not measured, in the plane-wave PAW program VASP 6.6.1. The cell has 160 sites, on a lattice from r²SCAN in our DFT code, with one mean-value k-point, a cutoff of 410 eV and the PAW files As_GW, C, Cl_GW and Si_GW. The start is the lowest state of this charge in an earlier search of many sites, shapes and spins, in r²SCAN and HSE06. Its relaxation is in the meta-GGA r²SCAN, as a closed shell. That state's bonds, charges and core levels are used to choose at most three atoms, within 5.5 Å of the defect. On that structure, r²SCAN, the screened hybrid HSE06 and the GGA PBEsol give each one's binding energy as the difference of two total energies (ΔSCF), without and with a whole core hole. Its electron leaves the cell, the valence electrons relax, and the atoms and the other core electrons are held. The hole has no spin, and there is no spin–orbit coupling. Such an energy holds a constant of the PAW file, so only its shift is given, from a reference in the same supercell. Our own code aligns each cell with the perfect one by its far atoms' core levels, and takes out the potential of a charged defect's images, as Kumagai and Oba's point charges (Phys. Rev. B 89, 195205) in the crystal's calculated static permittivity. Bader charges are from critic2, with the smooth valence density summed in the whole density's basins, so they can differ from all-electron ones. The warm-ups start from neutral atoms' density, which in a charged cell draws a harmless warning from VASP's mixer (BRMIX).", "definitions": "A positive shift is to a higher binding energy. It's that between two peaks of one sample, with one Fermi level, in the limit of few defects. A defect that moves the Fermi level also moves all the peaks together, which isn't counted. A charged defect's own potential is counted, with no screening by free carriers or by a nearby defect of the other sign. The initial-state part is from the Kohn–Sham core level in the ground state, and the screening part is the rest, which is negative where the electrons screen the hole better than at the reference. The final state is the one that an SCF with a closed shell reached, and there are no satellites, widths or intensities. Few atoms lie beside a dilute defect, so a shift doesn't show that its peak could be seen. A small v is a vacancy.", "lab_check": "This method missed its lab check, whose mark was a mean miss of 25%. On 36 shifts of a host's atom with one or two known bonds changed, r²SCAN's mean miss was 0.63 eV, or 56% of the measured shifts' mean size (59% in HSE06 and 52% in PBEsol). Of the 34 that were measured at 0.3 eV or more, it gave 33 the right sign and 1 almost no shift, but it gave the smaller shift of Si–H in silicon the wrong sign. All are lines of O, C, Si, Ge or As, so no metal's line was checked, and none was measured at a lone defect in a bulk crystal. They are of the same bond at a surface, at an interface or in a film, where its strain, screening and charge differ. Our shift was too large in 13 of the 14 where our defect was charged (mostly O–H), and too small in 15 of the 22 where it was neutral. On 6 shifts between two forms of a guest, mostly in heavily doped or implanted samples, r²SCAN's mean miss was 2.55 eV (89%), with every sign right. Most of that miss is from two shifts in SiO₂ between forms of opposite charge, which it made about 2.5 times too large.", "known_error": "In our tests in r²SCAN, a cell about twice as large moved 35 shifts at 16 charged defects by a mean 0.02 eV (1.5% of their mean size) and at most 0.08, and 12 shifts at 6 neutral ones by a mean 0.04 eV (6%) and at most 0.15, at a deep defect in silicon. A cutoff of 600 eV with harder PAW files for the light elements moved 20 shifts by a mean 0.01 eV (0.7%). Like atoms' core levels in the perfect cells differ by up to 0.04 eV, and mostly by under 0.01, so a shift of under 0.1 eV means little. Searching 61 defects again, with three times the random moves, found a lower state at 7 of their 183 stable charges (4%).", "notes": ["This PAW file for As freezes the shallow 3d shell that holds the hole, which can put its shifts off, above all beside O or F. "], "lines": [{"line": "As 3d", "atom": "As1", "which": "the defect's own As", "neighbours_in_r²SCAN": "3 C at 1.91 to 1.92 Å and 2 Si at 2.47 Å", "Bader_charge_in_r²SCAN_e": 0.66, "against": "the line of As_Si(+1) in the same crystal", "shift_eV": {"r²SCAN": -1.36, "HSE06": -1.4, "PBEsol": -1.2}, "agreement_between_methods": "The three methods agree on the sign. They span 0.20 eV, or 15% of their mean size.", "parts_in_r²SCAN_eV": {"initial_state": -1.21, "screening": -0.15}, "alignment_and_images_included_in_r²SCAN_eV": 0.38, "reference_sites_in_r²SCAN": [{"neighbours": "4 C at 1.92 Å", "Bader_charge_e": 1.34}], "shift_in_r²SCAN_in_a_cell_of_320_sites_eV": -1.38}, {"line": "Cl 2p", "atom": "Cl2", "which": "the defect's own Cl", "neighbours_in_r²SCAN": "3 Si at 2.23 to 2.28 Å and 1 As at 2.76 Å", "Bader_charge_in_r²SCAN_e": -0.89, "against": "the line of Cl_C(+3) in the same crystal", "shift_eV": {"r²SCAN": -0.89, "HSE06": -0.89, "PBEsol": -0.84}, "agreement_between_methods": "The three methods agree on the sign. They span 0.05 eV, or 6% of their mean size.", "parts_in_r²SCAN_eV": {"initial_state": -0.98, "screening": 0.09}, "alignment_and_images_included_in_r²SCAN_eV": -0.34, "reference_sites_in_r²SCAN": [{"neighbours": "4 Si at 2.28 to 2.38 Å", "Bader_charge_e": -0.92}], "shift_in_r²SCAN_in_a_cell_of_320_sites_eV": -0.85}, {"line": "C 1s", "atom": "C3", "which": "the C whose bonds the defect changes most, or one of several such, which is on or near a site of its own, 1.9 Å from the nearest part of the defect", "neighbours_in_r²SCAN": "3 Si at 1.88 to 1.91 Å and 1 As at 1.91 Å", "Bader_charge_in_r²SCAN_e": -2.24, "against": "the line of C on the same kind of site in the perfect crystal", "shift_eV": {"r²SCAN": 1.2, "HSE06": 1.22, "PBEsol": 1.18}, "shift_from_the_mean_line_of_all_its_sites_eV": {"r²SCAN": 1.18, "HSE06": 1.19, "PBEsol": 1.16}, "agreement_between_methods": "The three methods agree on the sign. They span 0.04 eV, or 3% of their mean size.", "parts_in_r²SCAN_eV": {"initial_state": 1.44, "screening": -0.24}, "alignment_and_images_included_in_r²SCAN_eV": 0.71, "reference_sites_in_r²SCAN": [{"is_this_atom's": true, "share": 0.5, "neighbours": "4 Si at 1.88 to 1.90 Å", "Bader_charge_e": -2.73, "shift_from_the_mean_eV": -0.03}, {"share": 0.5, "neighbours": "4 Si at 1.89 Å", "Bader_charge_e": -2.73, "shift_from_the_mean_eV": 0.03}], "shift_in_r²SCAN_in_a_cell_of_320_sites_eV": 1.19}], "structure_in_r²SCAN": {"shape": "One As lies 0.85 Å from a 4-fold site of Si, with 3 C at 1.91 to 1.92 Å and 2 Si at 2.47 Å. One Cl lies on a 4-fold site of C, with 3 Si at 2.23 to 2.28 Å and 1 As at 2.76 Å. Those two atoms are 2.76 Å apart. The site of Si that holds As is of kind 2 of 2, which has 4 C at 1.89 to 1.90 Å in the perfect crystal. The site of C that holds Cl is of kind 2 of 2, which has 4 Si at 1.89 Å in the perfect crystal.", "largest_force_eV_per_Å": 0.03, "triplet_above_the_closed_shell_at_this_structure_and_k_point_eV": 1.74, "nearest_and_most_shifted_atoms": {"columns": "atom, x, y and z (Å from the defect's middle), Bader charge (e), and initial-state shift (eV; As 3d, C 1s, Cl 2p and Si 2p) from its own site in the perfect crystal, or for one of the defect's own atoms from its reference", "rows": ["As1 1.125 0.648 0.476 +0.66 -1.21", "Cl2 -1.124 -0.647 -0.475 -0.89 -0.98", "C3 0.438 0.251 2.210 -2.24 +1.44", "C4 2.058 -0.724 -0.492 -2.26 +1.18", "C5 0.401 2.142 -0.492 -2.26 +1.18", "Si6 -2.931 0.399 0.310 +2.72 +1.63", "Si7 -1.117 -2.737 0.311 +2.72 +1.63", "Si8 -1.120 -0.645 -2.754 +2.73 +1.65", "Si9 2.009 2.940 0.210 +2.72 +0.56", "Si10 3.553 0.268 0.212 +2.72 +0.55", "Si11 0.435 2.068 2.789 +2.73 +0.64", "Si12 2.010 -0.659 2.790 +2.73 +0.63", "C13 1.970 2.934 2.112 -2.71 +0.56", "C14 3.529 0.235 2.115 -2.70 +0.55", "C15 3.549 2.047 -0.452 -2.72 +0.41", "C16 -2.682 -1.546 -2.972 -2.74 +0.94", "C17 -2.670 0.254 2.114 -2.72 +1.04", "C18 -1.114 -2.440 2.115 -2.72 +1.04"]}, "references": {"As_Si(+1)": "One As lies on a 4-fold site of Si, with 4 C at 1.92 Å. The site of Si that holds As is of kind 1 of 2, which has 4 C at 1.88 to 1.89 Å in the perfect crystal.", "Cl_C(+3)": "One Cl lies on a 4-fold site of C, with 4 Si at 2.28 to 2.38 Å. The site of C that holds Cl is of kind 2 of 2, which has 4 Si at 1.89 Å in the perfect crystal."}, "primitive_cell_Å": ["3.0779 0.0000 0.0000", "-1.5390 2.6655 0.0000", "0.0000 0.0000 10.0772"], "supercell_matrix": [[0, 4, 0], [2, -1, -1], [-5, -2, 0]], "nearest_image_Å": 12.3}, "run_times": ["r²SCAN relaxation in VASP, with core levels and a triplet's single point, 3 runs (160 atoms): 345 to 716 s each on 16 vCPUs (AMD EPYC).", "r²SCAN relaxation of the perfect cell in VASP, with core levels and Bader charges (160 atoms): 369 s on 16 vCPUs (AMD EPYC).", "r²SCAN single point in VASP, and its Bader charges in critic2, 4 runs (160 atoms): 228 to 294 s each on 16 vCPUs (AMD EPYC, Intel Xeon).", "r²SCAN single points without a core hole and with each, in VASP, from a semilocal warm-up, 4 runs (160 atoms): 379 to 752 s each on 16 vCPUs (AMD EPYC).", "HSE06 single point without a core hole, in VASP, from a semilocal warm-up, 4 runs (160 atoms): 331 to 722 s each on 16 vCPUs (AMD EPYC, Intel Xeon).", "HSE06 single point with a core hole, in VASP, from a semilocal warm-up, 7 runs (160 atoms): 434 to 755 s each on 16 vCPUs (AMD EPYC, Intel Xeon).", "PBEsol single points without a core hole and with each, in VASP, from a semilocal warm-up, 4 runs (160 atoms): 153 to 450 s each on 16 vCPUs (AMD EPYC, Intel Xeon).", "PBEsol single point without a core hole, in VASP, from a semilocal warm-up (160 atoms): 72 s on 16 vCPUs (AMD EPYC).", "r²SCAN relaxation in VASP, with core levels and a triplet's single point, 3 runs (320 atoms): 1,233 to 2,939 s each on 32 vCPUs (AMD EPYC, Intel Xeon).", "r²SCAN relaxation of the perfect cell in VASP, with core levels (320 atoms): 300 s on 32 vCPUs (Intel Xeon).", "r²SCAN single points without a core hole and with each, in VASP, from a semilocal warm-up, 4 runs (320 atoms): 699 to 1,761 s each on 32 vCPUs (AMD EPYC, Intel Xeon)."]}